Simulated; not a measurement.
{"formula": "GaSb", "space_group": "F-43m", "property": "sound speeds, the Debye temperature, and rough estimates of the thermal conductivity", "method": {"name": "Christoffel's equation for sound, starting from the crystal as relaxed in vdW-DF-cx", "program": "VASP 6.6.1", "run_in": "vdW-DF-cx", "by_quantity": ["Debye temperature, longitudinal speed of sound, transverse speed of sound: vdW-DF-cx, from the elastic constants"], "in_general": "The elastic constants, from strained cells in the ground state's own method, give the speeds and the Debye temperature. Cahill's model gives the conductivity of a glass, and Slack's formula a rough one for the crystal, with no scattering calculated and the anharmonicity guessed from Poisson's ratio. In our test on 51 measured crystals, with r²SCAN's elastic constants, Slack's was typically off by a factor of 2.6, either way. The ground state's own program gives the stresses. Our own scripts fit the elastic constants to them, and apply the published formulas."}, "structure": {"cell": {"a": 6.131}, "sites": [["Ga", "4a", 0, 0, 0], ["Sb", "4c", 0.25, 0.25, 0.25]], "relaxed_in": "vdW-DF-cx", "starting_structure": "a calculated one from the Materials Project"}, "values": {"longitudinal_sound_speed_of_a_polycrystal_in_km/s": 4.04, "shear_sound_speed_of_a_polycrystal_in_km/s": 2.33, "Debye_mean_of_the_sound_speeds_in_km/s": 2.57, "highest_sound_speed_in_any_direction_in_km/s": 4.28, "lowest_sound_speed_in_any_direction_in_km/s": 1.94, "acoustic_impedance_of_a_polycrystal_in_MRayl": 22.3, "Debye_temperature_from_the_elastic_constants_in_K": 249, "least_lattice_thermal_conductivity_at_300_K_by_Cahill's_model_in_W/(m_K)": 0.49, "lattice_thermal_conductivity_at_300_K_by_Slack's_formula_in_W/(m_K)": null}, "notes_on_the_results": {"notes": ["Sound, from the elastic constants by VASP's vdW-DF-cx: in a polycrystal 4.04 km/s lengthwise and 2.33 in shear, from a bulk modulus of 50.0 GPa, a shear modulus of 30.0 GPa and a density of 5.52 g/cm³. Its acoustic impedance is 22.3 MRayl.", "The three waves' speeds in km/s are 3.75, 2.63 and 2.63 along a. Over all directions they range from 1.94 to 4.28.", "Debye temperature: 249 K, from a mean speed of 2.57 km/s, which is over the single crystal's directions and weights the slowest waves most.", "Cahill's model gives 0.49 W/(m K) at 300 K for the conductivity that its lattice would have as a glass, which is roughly the least that it could have.", "In vdW-DF-cx it is a metal, whose electrons carry and scatter heat, so Slack's estimate is left out."]}, "run_times": {"this_calculation": ["The learned potential PET-OMat, finite-difference Hessian to precondition DFT's relaxation, 2 runs (2 atoms): 9 to 10 s each on 4 vCPUs (AMD EPYC).", "VASP, vdW-DF-cx relaxation in a fixed cell for the elastic constants, 2 runs (2 atoms, 19×19×19 k-mesh, 3 steps): 4.7 to 4.9 min each on 16 vCPUs (AMD EPYC).", "Together these used 2.6 vCPU-hours."]}}